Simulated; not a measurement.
{"formula": "Mg2In5Ga2", "space_group": "P-1", "property": "relaxed structure and formation energy", "method": {"name": "r²SCAN", "program": "dft", "known_error": "On alloys and other crystals with few anions or none in our tests, it missed measured formation enthalpies by 0.05 eV per atom and volumes by 1.5% on average. Its competing phases and elements may have used any of our builds. Put on one zero, their energies agreed within 0.13 meV per atom in nine of ten, but about one magnetic run in fifty ended in another state."}, "notes": ["The hull is built from a list of measured and predicted phases of these elements, in the same method. Most of those were relaxed by a learned potential and then loosely by DFT, which in a few left the potential's cell as it was.", "The states at the Fermi level are averaged over about 0.1 eV.", "A label such as In1 counts that element's sites, in the structure's order.", "The formation energy is relative to hcp Mg, tetragonal In and α-Ga.", "Our list of phases has no other structure of this formula, so none was compared."], "caution": "Some of these results are doubtful; see the notes after them.", "structure": {"cell": {"a": 5.265, "b": 6.369, "c": 7.125, "alpha": 73.23, "beta": 78.2, "gamma": 70.27}, "sites": [["Mg", "2i", 0.2172, 0.2788, 0.6182], ["In", "1a", 0, 0, 0], ["In", "2i", 0.2051, 0.7849, 0.6081], ["In", "2i", 0.3455, 0.2306, 0.1389], ["Ga", "2i", 0.364, 0.6317, 0.2438]], "relaxed_in": "r²SCAN", "before_relaxation": {"source": "a calculated one from the Alexandria database", "space_group": "P-1", "cell": {"a": 5.655, "b": 6.127, "c": 6.946, "alpha": 85.19, "beta": 82, "gamma": 67.62}, "sites": [["Mg", "2i", 0.1512, 0.3051, 0.6746], ["In", "1a", 0, 0, 0], ["In", "2i", 0.2393, 0.772, 0.5725], ["In", "2i", 0.3343, 0.1837, 0.2069], ["Ga", "2i", 0.4238, 0.6354, 0.1658]]}}, "values": {"formation_energy_eV_per_atom": -0.013, "energy_above_hull_meV_per_atom": 83, "cohesive_energy_eV_per_atom": 2.36, "band_gap_eV": 0.0, "states_at_fermi_level_per_eV_per_atom": 0.4, "unenhanced_sommerfeld_coefficient_mJ_per_K2_per_mol_of_atoms": 0.94, "density_g_per_cm3": 5.92, "volume_Å3_per_atom": 23.76, "magnetic_order": "none", "dimensions_of_bonding": 3, "is_polar": false, "nearest_neighbours_Å": {"In–Ga": 2.86, "Mg–Ga": 2.87}, "neighbours": {"Mg": "3 Ga (1 at 2.87, 1 at 2.93 and 1 at 3.10 Å), 7 In at 3.03 to 3.49 Å and 1 Mg at 3.24 Å", "In1": "2 Ga at 2.86 Å, 2 Mg at 3.03 Å and 6 In (2 at 3.13, 2 at 3.29 and 2 at 3.32 Å)", "In2": "2 Ga at 2.90 and 2.93 Å, 4 In at 3.08 to 3.29 Å and 4 Mg (1 at 3.09, 1 at 3.18 and 2 at 3.19 Å)", "In3": "2 Ga at 2.89 and 2.90 Å, 4 In at 3.10 to 3.32 Å and 2 Mg at 3.43 and 3.49 Å", "Ga": "5 In at 2.86 to 2.93 Å and 3 Mg (1 at 2.87, 1 at 2.93 and 1 at 3.10 Å)"}, "shortest_distances_of_other_pairs_Å": {"Ga–Ga": 3.9}, "lowest_mixture_of_other_formulas": [{"formula": "MgInGa", "space_group": "F-43m", "share_of_atoms": 0.667, "formation_energy_eV_per_atom": -0.144, "structure_is_from": "Alexandria"}, {"formula": "In", "share_of_atoms": 0.333}], "energy_above_that_mixture_meV_per_atom": 83}, "notes_on_the_results": {"notes": ["DFT reaches this structure both by itself and after a learned potential has taken the relaxation's first steps. No distortion of lower symmetry was looked for, except any that an order of spins or orbitals brings, so the crystal may be unstable against one.", "The crystal's relaxation moved far from the starting structure.", "No moments survive from a start with parallel spins."]}, "run_times": {"relaxation_and_ground_state": ["The learned potential PET-MAD, first guess at the structure, which DFT may not use (9 atoms): 15 s on 4 vCPUs (Intel Xeon).", "r²SCAN single point, 2 runs (9 atoms, 48 k-points, spin-polarised): 16 to 19 s each on 4 vCPUs (AMD EPYC).", "r²SCAN single point, 3 runs (9 atoms): from 6 s (175 k-points, spin-polarised, light settings) to 15 s (480 k-points) on 16 vCPUs (AMD EPYC), summing to 27 s.", "r²SCAN relaxation, 5 runs (9 atoms): from 12 s (72 k-points, 9 steps) to 84 s (480 k-points, 24 steps) on 16 vCPUs (AMD EPYC), summing to 2.8 min.", "r²SCAN single point with band energies (9 atoms, 240 k-points, bands at 554 k-points): 26 s on 16 vCPUs (Intel Xeon).", "Together these used 62 vCPU-minutes."]}}